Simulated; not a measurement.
{"formula": "Nb6MoCo", "space_group": "I4/mmm", "property": "magnetic ground state among collinear orders", "method": {"name": "r²SCAN", "program": "dft", "known_error": "On metals of V to Ni other than oxides and halides in our tests, it told rightly whether a magnet has a net moment or is an antiferromagnet in 82 of 96, made strong magnets' net moments 14% too large on average, and gave moments to 13 of 22 that have no magnetic order. Its competing phases and elements may have used any of our builds. Put on one zero, their energies agreed within 0.13 meV per atom in nine of ten, but about one magnetic run in fifty ended in another state."}, "notes": ["The moments are spins alone, and a site's is that within a sphere whose radius is about 0.4 of its atom's shortest bond.", "A label such as Nb1 counts that element's sites, in the structure's order.", "The polarisation is averaged over about 0.1 eV.", "Moments that are too large can reverse the polarisation's sign, as they do in iron.", "r²SCAN puts the magnetic metals Cr, Fe and Co too low in energy beside many of their compounds, so one that has been made can seem unstable, most of all where that element is among its competing phases.", "In our tests r²SCAN made most magnetic metals' net moments too large, a few by over half. A weak moment can be several times too large, and even a large one may not be real."], "caution": "Some of these results are doubtful; see the notes after them.", "values": {"magnetic_order": "ferromagnetic", "kind_of_order_is_decided_in_this_method": false, "net_moment_μB_per_formula_unit": 0.76, "magnetisation_T": 0.065, "site_moments_μB": {"Nb1": -0.06, "Nb2": -0.08, "Mo": 0.07, "Co": 1.51}, "spin_polarisation_at_fermi_level_percent": 7, "list_of_orders": [{"order": "parallel spins", "energy_meV_per_magnetic_atom": 0}, {"order": "spins opposed in none of the Co–Co pairs at 4.55 Å and all at 7.28 Å", "energy_meV_per_magnetic_atom": 7.7}, {"order": "spins opposed in all of the Co–Co pairs at 4.55 Å and half at 7.28 Å", "energy_meV_per_magnetic_atom": 22}, {"order": "spins opposed in 1/4 of the Co–Co pairs at 4.55 Å and 1/4 at 7.28 Å", "energy_meV_per_magnetic_atom": 32}]}, "structure": {"cell": {"a": 4.547, "c": 13.057}, "sites": [["Nb", "4e", 0, 0, 0.2478], ["Nb", "8g", 0, 0.5, 0.1199], ["Mo", "2a", 0, 0, 0], ["Co", "2b", 0, 0, 0.5]], "relaxed_in": "r²SCAN", "starting_structure": "a calculated one from the Alexandria database"}, "ground_state": {"method": "r²SCAN", "program": "dft", "energy_above_hull_meV_per_atom": 44}, "notes_on_the_results": {"notes": ["By their coarse meshes of k-points, the list's energies can be several meV off.", "The magnetic order is undecided, since the lowest states are too close to rank with confidence. One of them has opposed spins and no net moment, and the values are for another.", "This is the lowest state found from six collinear starts. The list's distances and energies, per Co, are from rougher runs with fewer k-points, on the structure relaxed from parallel spins. With the full k-points, and relaxed only where that promised a gain, the best other state lies 3.6 meV per Co higher. The list leaves out further states, from +83 up."]}}